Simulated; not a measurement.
{"formula": "ZrTaB4", "space_group": "P6/mmm", "property": "orbital make-up of the electronic states", "method": {"name": "r²SCAN, with Löwdin's projections of the states", "program": "our DFT code", "known_error": "In our tests on 61 crystals, our DFT code and VASP agreed within 0.05 eV on a centre and 1 point on a share nine times in ten, but another choice of orbitals often changes a share by 10 to 60% of itself, and typically moves a centre by 0.1 eV, or by 0.3 for an early metal's d and 0.7 for a metal's p."}, "notes": ["Our DFT code projects the states on free atoms' orbitals, made orthogonal by Löwdin's method, and our own script averages over energy, so counts and shares are approximate.", "A shell's centre is the mean energy of the middle 80% of its filled states, over all its element's atoms, and its marks are the means around their 10% and 90% points. Its count includes its share of the bonds, so a formally empty shell has one too.", "Energies are from the Fermi level, and states are counted down to −17 eV. A shell may have gaps between its marks, so its centre is a mean and needn't be a level. Weight in a distant band can pull a mark far out, and the centre too.", "Densities of states are of both spins, and are converged to about 5%, except beside narrow peaks and in dips. Those at the Fermi level are averaged over about 0.1 eV, so beside a steep edge they take in its tail.", "The rest of the states lies in shells that aren't named, such as most elements' outer s, or in no orbital, as between the atoms. Most metals' empty p shells aren't projected on, so their neighbours' counts and shares take in part of that weight.", "These states are calculated without spin–orbit coupling, which would split Ta 5d."], "structure": {"cell": {"a": 3.125, "c": 6.846}, "sites": [["Zr", "1a", 0, 0, 0], ["Ta", "1b", 0, 0, 0.5], ["B", "4h", "1/3", "2/3", 0.2601]], "relaxed_in": "r²SCAN", "starting_structure": "a calculated one from the Materials Project"}, "values": {"filled_shells": {"Zr 4d": {"electrons_per_atom": 3.0, "centre_eV": -4.22, "lower_mark_eV": -9.7, "upper_mark_eV": -1.2}, "Ta 5d": {"electrons_per_atom": 3.9, "centre_eV": -4.95, "lower_mark_eV": -10.4, "upper_mark_eV": -1.2}, "B 2p": {"electrons_per_atom": 2.5, "centre_eV": -6.02, "lower_mark_eV": -10.7, "upper_mark_eV": -3.2}}, "states_at_the_fermi_level_per_eV_per_atom": 0.21, "mean_states_per_eV_per_atom_in_ranges_from_the_fermi_level": {"−1.5 to 0 eV": 0.13, "−0.3 to 0 eV": 0.2, "0 to 0.3 eV": 0.25, "0 to 1.5 eV": 0.33}, "shares_at_the_fermi_level_percent": {"Ta 5d": 40, "Zr 4d": 30, "B 2p": 26, "the rest": 4}, "states_at_the_fermi_level_per_eV_per_atom_of_its_element": {"Zr 4d": 0.38, "Ta 5d": 0.51, "B 2p": 0.083}}, "ground_state": {"method": "r²SCAN", "program": "our DFT code", "energy_above_hull_meV_per_atom": 13, "magnetic_order": "none"}, "notes_on_the_results": {"notes": ["Within 1.5 eV of the Fermi level the density of states, per eV and atom and averaged over about 0.1 eV, is highest (0.38) at the upper end of that range. Within 1.5 eV of the Fermi level it is lowest (0.046) at −1.40 eV."]}, "run_times": {"this_property": ["Our DFT code, r²SCAN single point with density of states (6 atoms, 845 k-points, 5,760-point k-mesh for the density of states): 14 s on 4 vCPUs (AMD EPYC)."]}}